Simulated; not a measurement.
{"formula": "C8H3Cl2FN2", "space_group": "P2_1/c", "property": "spin–orbit splittings at the band edges", "method": {"name": "r²SCAN with spin–orbit coupling", "program": "dft", "known_error": "In our tests on 11 semiconductors with no atom heavier than tellurium, r²SCAN's split-off energies were typically 5% under the measured ones (in Carrier and Wei, arXiv:cond-mat/0403409), while its gaps are usually too narrow, and its spin splittings have had only one test against measurement (Sakano et al., arXiv:1205.3005)."}, "notes": ["The bands, and so the gap, were made self-consistent with spin–orbit coupling, with no atom moved.", "The crystal has an inversion, which with time reversal keeps every level twofold, so no band's spins are split.", "Coordinates of k are in the reciprocal axes of the conventional cell.", "The remaining notes are on the crystal's structure and ground state.", "In a crystal of molecules, the gap in r²SCAN+rVV10 was typically 35 to 45% narrower than by G₀W₀ in our tests."], "structure": {"cell": {"a": 3.687, "b": 14.874, "c": 14.177, "beta": 98.77}, "sites": [["C", "4e", 0.0488, 0.2462, 0.2432], ["C", "4e", 0.2252, 0.1653, 0.2767], ["C", "4e", 0.2295, 0.0858, 0.223], ["C", "4e", 0.2271, 0.1883, 0.8854], ["C", "4e", 0.405, 0.1679, 0.3732], ["C", "4e", 0.4075, 0.011, 0.2631], ["C", "4e", 0.4118, 0.5911, 0.0863], ["C", "4e", 0.4159, 0.5159, 0.1422], ["H", "4e", 0.0901, 0.0843, 0.15], ["H", "4e", 0.2713, 0.5924, 0.0135], ["H", "4e", 0.4103, 0.5516, 0.7247], ["N", "4e", 0.0458, 0.1815, 0.796], ["N", "4e", 0.404, 0.2437, 0.4273], ["Cl", "4e", 0.1797, 0.7477, 0.8717], ["Cl", "4e", 0.2221, 0.0904, 0.9524], ["F", "4e", 0.2411, 0.0581, 0.6052]], "relaxed_in": "r²SCAN+rVV10", "starting_structure": "a measured one from the Crystallography Open Database"}, "values": {"r²SCAN_gap_without_the_coupling_eV": 3.0, "r²SCAN_gap_with_the_coupling_eV": 3.0, "valence_top_at": "Γ", "conduction_bottom_at": "near k = (0.02, 0, 0.46)", "valence_spin_splitting_meV": 0, "valence_spin_splitting_coefficient_α_eV_Å": 0, "conduction_spin_splitting_meV": 0, "conduction_spin_splitting_coefficient_α_eV_Å": 0}, "ground_state": {"method": "r²SCAN+rVV10", "program": "dft", "energy_above_hull_meV_per_atom": 247, "magnetic_order": "none"}, "notes_on_the_results": {"notes": ["Without the coupling, neither edge is a threefold level that lies clear of the other bands, so no split-off energy is given.", "The remaining notes are on the crystal's structure and ground state.", "Its volume ends 7% smaller than in the measured structure from which it began. The calculation leaves out thermal and zero-point expansion."]}, "run_times": {"this_property": ["r²SCAN single point, 2 runs (64 atoms): 14 s (12 k-points) and 42 s (56 k-points) on 16 vCPUs (Intel Xeon).", "r²SCAN single point with band energies, 2 runs (64 atoms, 12 k-points): 22 s (bands at 21 k-points) and 32 s (bands at 39 k-points) on 16 vCPUs (Intel Xeon).", "r²SCAN+SOC single point with band energies (64 atoms, 12 k-points, with a search for the band edges over many further k-points): 22 s on 16 vCPUs (AMD EPYC).", "Together these used 35 vCPU-minutes."]}}